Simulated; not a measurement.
{"title": "On bare rutile SnO₂(110), one Sn atom takes 1 dmae", "sort": "removal by an acid", "process": "A model of a step in thermal atomic layer etching. Materials and reagents are varied systematically, so this pair needn't be a known or workable etch.", "surface": "bare rutile SnO₂(110). The reacting atom is one of the top Sn atoms, chosen for its low coordination. It starts with 5 O as neighbours.", "notation": "Each energy is that of its equation's right side less the left, so it's negative where energy is released. What isn't in square brackets is a gas. dmae is 2-dimethylaminoethoxide.", "series": [{"series": "On oxides, a metal atom takes 1 dmae", "what_changes": "the surface", "here": "bare rutile SnO₂(110)"}, {"series": "On the (110) face of a rutile dioxide, a metal atom takes 1 dmae", "what_changes": "the compound", "here": "SnO₂"}, {"series": "On bare rutile SnO₂(110), one Sn atom takes 1 of an anionic ligand", "what_changes": "the ligand", "here": "dmae"}, {"series": "On bare rutile SnO₂(110), one Sn atom takes one dmae after another", "what_changes": "their number", "here": 1}], "method": {"slab": "The slab was cut from the bulk crystal, with 4 trilayers, of which the lowest 2 are held. Its back is bare and relaxed. For this record DFT relaxed all but the 72 held atoms of the slab's 144 (Sn₄₈O₉₆), in a periodic cell of 11.71 by 11.71 Å at 70° (1.29 nm²) that is 32.5 Å high.", "dft": "Plane-wave PAW DFT in our DFT code, with a cutoff of 570 eV (around which the plane waves fade out), the Γ point alone, Gaussian smearing of 0.02 eV and a dipole correction. Each gas is one molecule in a box, at the same cutoff. Structures were converged on r²SCAN+rVV10's own forces, to 0.03 eV/Å unless a doubt says otherwise, by our optimiser, in which a learned potential only chooses the next point. Each energy is then a single point with a search for lower electronic states, magnetic ones included. The values in HSE06-D3(BJ), rev-vdW-DF2, RPBE and ωB97M-V are such single points on r²SCAN+rVV10's structures, and not those methods' own minima or saddles. RPBE has no dispersion term, so can put a state that dispersion binds, as it does a large adsorbed molecule, far too high.", "search": "Each changed surface was searched with the potential PET-MAD-S 1.6, learned from r²SCAN without spin, with D3(BJ) added, in 432 relaxations from random starts, short hot dynamics, ligands placed anew, hops of anions and hops of protons. Only forms in which every ligand is whole and bonded to the reacting atom, and no other metal atom has moved by over 1.6 Å, were counted. Those counts include a deeper search, from new starts and with more moves of anions, for the surface with 1 dmae on its Sn atom and 1 H on its O atoms. Molecules' shapes and spins were searched with the learned potential OrbMol-v2. DFT relaxed the lowest one or few of each, and its own lowest is given. A lower form may exist."}, "known_errors": ["This sort missed our check against whether acetylacetone etches oxide powders continuously, a little or not at all, which tests only an order. Over 9 cases, the energy of an atom's whole removal from one flat face in r²SCAN+rVV10 put 7 of 20 like pairs (35%) in the measured order, where the mark was 75% and chance gives 50%. So these energies alone don't tell which oxides an acid etches. No other acid was tested. Split afterwards, 4 of 6 pairs of one valence were right, but only 3 of the other 14. The likely reason is that these energies lack the entropy of the gas that is used up, and so favour a metal that takes more ligands.", "A search with twice the effort and another seed led DFT to a form of one of the changed surfaces over 0.1 eV lower in 11 of 46 repeated cases (by up to 1.33 eV). Those repeats were made without any deeper search. On halides, slabs with 1.5 to 2.1 times the atoms changed 12 cases' energies by 0.076 eV on average (2.1% of their mean size), and by at most 0.22. VASP, on the same structures and where it found the same total moments, changed 26 cases' energies by 0.035 eV on average (1.3% of their mean size), and by at most 0.18. A finer k-mesh changed 24 cases' energies by 0.007 eV on average (0.2% of their mean size), and by at most 0.08.", "With two or more ligands on the atom, one search alone can miss a far lower form. ", "Molecules and crystals passed our check of the changes between like cases, against measured or tabulated enthalpies, which include the vibrations that these energies lack. r²SCAN+rVV10's mean errors, with their shares of the enthalpies' mean size, were 0.17 eV (5%) for 19 sublimations of halides, 0.10 eV (9%) for 13 gaseous dimers and adducts, 0.31 eV (33%) for 9 gas reactions that each exchange two to four F for Cl (half of it from InF₃ alone) and 0.33 eV (35%) for 4 reactions that form gaseous acetylacetonates. In the first two groups its values mostly lie above the enthalpies. On r²SCAN+rVV10's structures the four shares were 4, 8, 50 and 52% in HSE06-D3(BJ); 11, 10, 39 and 46% in rev-vdW-DF2; 43, 42, 41 and 53% in RPBE; 4, 5, 35 and 24% in ωB97M-V.", "Energies are electronic ones, extrapolated to no smearing, with no zero-point, thermal or entropy terms and no spin–orbit coupling. They hold for this slab and coverage, and the slab's size wasn't varied for this case.", "These are differences between minima. No barrier was calculated, nor any decomposition of the ligands, and each gas is the one written molecule, though some would condense or form larger ones."], "doubts": ["Binding on this face changes with the number of layers. On the bare slab, split water is bound about 0.1 eV (6%) more weakly than with five or six."], "values": [{"quantity": "energy to take up the last ligand from its acid", "definition": "[the starting surface] + Hdmae → [the surface with 1 dmae on its Sn atom and 1 H on its O atoms]", "eV": {"r²SCAN+rVV10": -3.4, "HSE06-D3(BJ)": -3.28, "rev-vdW-DF2": -2.84, "RPBE": -1.05, "ωB97M-V": -3.55}, "agreement": "The 4 methods with dispersion agree on the sign, and span 0.71 eV, or 21% of r²SCAN+rVV10's value. RPBE, without dispersion, has the same sign as r²SCAN+rVV10."}], "notes": ["In the search for the surface with 1 dmae on its Sn atom and 1 H on its O atoms, the learned potential met a form 0.96 eV below its own lowest, in which a ligand broke up or bonded to another atom than a metal's, and which DFT didn't calculate. That form was passed over, so the state may be metastable."], "states": {"about": "All of these are r²SCAN+rVV10's, unless a key names another method. An atom's number is its place in the cell, and a bonded neighbour is any atom within about 1.3 times the sum of the covalent radii. A slab's gap and edges are those of the whole thin slab at its k-points, surface states and underside included, so they aren't the material's own. The dipole is the whole cell's, and is positive where its positive end is on top. Numbers differ from state to state. Positions are those of the reacting atom, its ligands and their bonded neighbours, or of the atoms around a vacancy, with the vacuum along +z.", "each": [{"state": "the starting surface", "formula": "Sn₄₈O₉₆", "bonded_neighbours_Å": {"Sn116": "O104 1.98, O127 2.05, O128 2.05, O134 2.05, O133 2.05"}, "bonds_that_tie_it_to_the_surface_Å": {"Sn116": [1.98, 2.05, 2.05, 2.05, 2.05]}, "bader_charges_e": {"Sn116": 2.53}, "gap_eV": {"r²SCAN+rVV10": 1.44, "HSE06-D3(BJ)": 2.43}, "band_edges_from_the_vacuum_eV": {"r²SCAN+rVV10": {"highest_filled": -7.84, "lowest_empty": -6.4}, "HSE06-D3(BJ)": {"highest_filled": -8.65, "lowest_empty": -6.22}}, "dipole_e_Å": -0.02, "positions_Å": "O104 12.41 4.58 15.33; Sn116 12.40 4.58 17.31; O127 10.38 4.69 17.60; O128 13.00 6.52 17.60; O133 11.81 2.64 17.60; O134 14.43 4.48 17.60"}, {"state": "the surface with 1 dmae on its Sn atom and 1 H on its O atoms", "formula": "Sn₄₈C₄H₁₁NO₉₇", "other_starts_relaxed_by_dft_lie_higher_by_eV": [0.0, 0.35, 0.35], "bonded_neighbours_Å": {"Sn116": "O127 2.04, O133 2.05, O128 2.06, O134 2.08, O104 2.11, N148 2.41", "H161": "O142 1.00"}, "bonds_that_tie_it_to_the_surface_Å": {"Sn116": [2.04, 2.05, 2.06, 2.08, 2.11]}, "ligands'_bonds_to_metal_atoms_Å": ["dmae: O145–Sn115 2.02, N148–Sn116 2.41"], "rise_from_its_starting_place_Å": 0.23, "bader_charges_e": {"Sn116": 2.52, "O145": -1.2, "N148": -1.07, "sum over the ligands": -0.48}, "gap_eV": {"r²SCAN+rVV10": 1.5, "HSE06-D3(BJ)": 2.5}, "band_edges_from_the_vacuum_eV": {"r²SCAN+rVV10": {"highest_filled": -6.68, "lowest_empty": -5.18}, "HSE06-D3(BJ)": {"highest_filled": -7.49, "lowest_empty": -4.99}}, "dipole_e_Å": 0.82, "positions_Å": "O104 12.45 4.57 15.44; Sn115 9.76 2.78 17.48; Sn116 12.39 4.63 17.54; O127 10.36 4.78 17.36; O128 13.02 6.59 17.47; O133 11.82 2.67 17.63; O134 14.46 4.51 17.67; O142 7.93 5.38 18.88; O145 9.39 3.18 19.43; C146 10.39 3.19 20.42; C147 11.07 4.55 20.60; N148 12.40 4.77 19.95; C149 12.86 6.11 20.39; C150 13.36 3.80 20.54; H151 9.90 2.96 21.37; H152 11.12 2.40 20.25; H153 11.24 4.72 21.67; H154 10.41 5.35 20.26; H155 12.96 6.10 21.48; H156 12.14 6.87 20.09; H157 13.84 6.33 19.97; H158 14.37 4.04 20.21; H159 13.31 3.90 21.63; H160 13.15 2.78 20.25; H161 8.44 4.61 19.28"}, {"state": "Hdmae", "formula": "C₄H₁₁NO", "bonded_neighbours_Å": {"H1": "O2 0.97"}, "bader_charges_e": {"H1": 0.57, "O2": -1.14, "N5": -1.05}}]}, "run_times": ["r²SCAN+rVV10 relaxation in our DFT code, with the learned potential PET-MAD choosing the steps, 5 runs (144 to 161 atoms): 77 to 279 s each on 16 vCPUs (AMD EPYC, Intel Xeon).", "r²SCAN+rVV10 single point in our DFT code, with a search for lower electronic states, 5 runs (144 to 161 atoms): 75 to 389 s each on 16 vCPUs (AMD EPYC, Intel Xeon).", "search for low forms with the learned potential PET-MAD and D3(BJ), 4 runs (147 to 161 atoms): 2,327 to 3,445 s each on 16 vCPUs (AMD EPYC, Intel Xeon).", "search for low forms with the learned potential PET-MAD and D3(BJ) (144 atoms): 1,638 s on 32 vCPUs (Intel Xeon).", "rev-vdW-DF2 single point in our DFT code, with a search for lower electronic states, 2 runs (144 to 161 atoms): 55 to 270 s each on 16 vCPUs (AMD EPYC, Intel Xeon).", "RPBE single point in our DFT code, with a search for lower electronic states, 2 runs (144 to 161 atoms): 53 to 252 s each on 16 vCPUs (AMD EPYC, Intel Xeon).", "HSE06-D3(BJ) single point in our DFT code, with a search for lower electronic states (144 atoms): 14 s on one H200.", "ωB97M-V single point in our DFT code, with a search for lower electronic states (144 atoms): 31 s on one H200.", "HSE06-D3(BJ) single point in our DFT code, with a search for lower electronic states (161 atoms): 22 s on one H100.", "ωB97M-V single point in our DFT code, with a search for lower electronic states (161 atoms): 53 s on one H100.", "search for a molecule's low forms with the learned potential OrbMol-v2 (17 atoms): 43 s on 8 vCPUs (AMD EPYC).", "r²SCAN+rVV10 relaxation of a molecule in our DFT code, with the learned potential OrbMol-v2 choosing the steps (17 atoms): 22 s on 16 vCPUs (AMD EPYC).", "r²SCAN+rVV10 single point of a molecule in our DFT code, with a search for lower electronic states (17 atoms): 51 s on 8 vCPUs (AMD EPYC).", "rev-vdW-DF2 single point of a molecule in our DFT code, with a search for lower electronic states (17 atoms): 31 s on 8 vCPUs (AMD EPYC).", "RPBE single point of a molecule in our DFT code, with a search for lower electronic states (17 atoms): 18 s on 8 vCPUs (AMD EPYC).", "HSE06-D3(BJ) single point of a molecule in our DFT code, with a search for lower electronic states (17 atoms): 17 s on one H200.", "ωB97M-V single point of a molecule in our DFT code, with a search for lower electronic states (17 atoms): 19 s on one H200."]}